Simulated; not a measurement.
{"formula": "La2Zn3Ge", "space_group": "Pmm2", "property": "magnetic moments under pressure", "method": {"name": "r²SCAN, from cells of slightly less and more volume with the shape and atoms relaxed, at 0 K", "program": "dft", "known_error": "In our tests of r²SCAN on three strongly magnetic metals, the net moment's fall with pressure was within 12% of the measured one in two of them, but three times too small in YFe₂, and in 29 crystals whose d ln m/d ln V was 1 or more, another meta-GGA found no magnetic order in half, and typically differed by a factor of two in the rest."}, "caution": "The crystal's structure or ground state is in some doubt; see the notes after the results.", "structure": {"cell": {"a": 4.28, "b": 4.307, "c": 7.63}, "sites": [["La", "1a", 0, 0, 0], ["La", "1b", 0, 0.5, 0.4764], ["Zn", "1c", 0.5, 0, 0.3257], ["Zn", "1c", 0.5, 0, 0.6558], ["Zn", "1d", 0.5, 0.5, 0.8163], ["Ge", "1d", 0.5, 0.5, 0.1491]], "relaxed_in": "r²SCAN", "starting_structure": "a calculated one from the Alexandria database"}, "values": {"log_moment_slope_with_log_volume": 0.4, "hydrostatic_bulk_modulus_GPa": 64.6}, "ground_state": {"method": "r²SCAN", "program": "dft", "energy_above_hull_meV_per_atom": 32, "magnetic_order": "ferromagnetic", "kind_of_order_is_decided_in_this_method": false}, "notes_on_the_results": {"notes": ["With 2% less and more volume (steps of 0.02 in ln V), and the shape and atoms relaxed, in the same magnetic order, the pressure changes by +1.34 and −1.24 GPa, which is a bulk modulus of 64.6 GPa. Each 1% of volume changes a by 0.55%, b by 0.19% and c by 0.26%.", "The integral of the spin density's size, which is 0.19 μB per atom, changes by −0.92% when squeezed and by +0.67% when stretched, so d ln m/d ln V is 0.40. The net moment changes by −0.002 and 0.000 μB per formula unit.", "The remaining notes are on the crystal's structure and ground state.", "Another structure of this formula, one from Alexandria in space group Fmmm, lies 7 meV per atom below the crystal.", "The magnetic order is undecided, since a rougher run with opposed spins, which are slight within the atomic spheres, ended near or below parallel spins and wasn't followed up. DFT often gives a metal weak moments that the real one lacks, so this one's may not be real."]}, "run_times": {"this_property": ["r²SCAN relaxation in a fixed cell, 6 runs (6 atoms, 630 k-points, spin-polarised): from 51 s (1 step) to 2.7 min (4 steps) on 16 vCPUs (Intel Xeon), summing to 8.0 min."]}}